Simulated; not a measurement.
{"series": "Knocking O, kicked with any ligands of its own, off bare Ge(100), with buckled dimers (p(2×2)), along the normal, after a modification (added O)", "what_changes": "the coverage, and with it the site", "about": "These values are gathered from the members' own records, and the series may have further members that aren't given here. A pair of members is compared in the methods that have both. The methods disagree on it if two put it in opposite orders, each by more than any stated margin, and it's otherwise too close to tell if one is within that margin. Signs are counted likewise. A percentage is null where the mean size is within the margin. Agreement between methods doesn't show that they're right.", "quantities": [{"quantity": "the least kick that takes it off, in eV", "methods_and_checks": ["Molecular dynamics in r²SCAN in VASP, on few k-points, with each threshold found to within 3%. Where surfaces are compared, each has one site, chosen for its few bonds to the host, and beside a foreign atom if any is. It needn't be the easiest site. A group's atoms all get the same velocity, and the threshold for a recoil of just one of them could be quite different. A sample was searched again in other functionals. Three thresholds in r²SCAN were checked against electron-beam damage. A threshold's largest part is the energy to free an atom, which was checked by 24 elements' cohesive energies, without zero-point or spin–orbit terms. In r²SCAN those are a mean of 0.36 eV (6%) off, and the differences between elements 0.51 eV (25%), of which 94% have the right sign. The three thresholds meet the marks that were set beforehand, but those differences miss theirs, of 20%, so a comparison between elemental solids is rough."], "members": [{"member": "1 in the cell, or 0.8 per nm²: O from atom 72, with 2 bonds to Ge", "r²SCAN": 6.73}, {"member": "2 in the cell, or 1.6 per nm²: O from atom 73, with 2 bonds to Ge", "r²SCAN": 6.96}, {"member": "4 in the cell, or 3.1 per nm²: O from atom 73, with 2 bonds to Ge", "r²SCAN": 7.76}, {"member": "8 in the cell, or 6.3 per nm²: O from atom 74, with 2 bonds to Ge", "note": "It probably has to squeeze past another atom. After a weaker kick it comes back while moving fast sideways, and might then bounce off.", "r²SCAN": 8.5}]}, {"quantity": "the frozen removal energy, in eV", "methods_and_checks": ["In VASP, on few k-points. The energy to take the kicked atoms far away with every atom frozen, theirs and the slab's, as single points on the r²SCAN structure. The slab and the free atoms are each neutral, and each the lowest that a few starting spins led to. The other methods start from r²SCAN's electronic states, and only rVV10 has long-range dispersion. Nothing relaxes, so it's more than a desorption energy. It can't be measured."], "members": [{"member": "1 in the cell, or 0.8 per nm²: O from atom 72, with 2 bonds to Ge", "r²SCAN": 6.13, "r²SCAN+rVV10": 6.18, "PBEsol": 6.55, "RPBE": 5.65, "HSE06": 5.88}, {"member": "2 in the cell, or 1.6 per nm²: O from atom 73, with 2 bonds to Ge", "r²SCAN": 6.14, "r²SCAN+rVV10": 6.2, "PBEsol": 6.53, "RPBE": 5.69, "HSE06": 5.95}, {"member": "4 in the cell, or 3.1 per nm²: O from atom 73, with 2 bonds to Ge", "r²SCAN": 6.87, "r²SCAN+rVV10": 6.91, "PBEsol": 7.24, "RPBE": 6.33, "HSE06": 6.66}, {"member": "8 in the cell, or 6.3 per nm²: O from atom 74, with 2 bonds to Ge", "r²SCAN": 7.08, "r²SCAN+rVV10": 7.13, "PBEsol": 7.39, "RPBE": 6.5, "HSE06": 6.92}], "agreement": {"margin": 0.1, "all methods": {"on_each_member's_sign": {"agree": 4, "disagree": 0}, "on_each_pair's_order": {"agree": 5, "disagree": 0, "too_close_to_tell": 1}}, "r²SCAN+rVV10 against r²SCAN": {"on_each_member's_sign": {"agree": 4, "disagree": 0}, "on_each_pair's_order": {"agree": 5, "disagree": 0, "too_close_to_tell": 1}, "mean_difference": 0.05, "mean_absolute_difference_as_percent_of_the_mean_size": 0.8, "mean_absolute_difference_in_changes_between_members_as_percent_of_their_mean_size": 1.7}, "PBEsol against r²SCAN": {"on_each_member's_sign": {"agree": 4, "disagree": 0}, "on_each_pair's_order": {"agree": 5, "disagree": 0, "too_close_to_tell": 1}, "mean_difference": 0.373, "mean_absolute_difference_as_percent_of_the_mean_size": 5.7, "mean_absolute_difference_in_changes_between_members_as_percent_of_their_mean_size": 9.8}, "RPBE against r²SCAN": {"on_each_member's_sign": {"agree": 4, "disagree": 0}, "on_each_pair's_order": {"agree": 5, "disagree": 0, "too_close_to_tell": 1}, "mean_difference": -0.512, "mean_absolute_difference_as_percent_of_the_mean_size": 7.8, "mean_absolute_difference_in_changes_between_members_as_percent_of_their_mean_size": 12.6}, "HSE06 against r²SCAN": {"on_each_member's_sign": {"agree": 4, "disagree": 0}, "on_each_pair's_order": {"agree": 5, "disagree": 0, "too_close_to_tell": 1}, "mean_difference": -0.202, "mean_absolute_difference_as_percent_of_the_mean_size": 3.1, "mean_absolute_difference_in_changes_between_members_as_percent_of_their_mean_size": 8.1}}}]}